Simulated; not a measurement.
{"formula": "Sr5Sn2As6", "space_group": "Pbam", "property": "barrier to an atom's migration", "of": {"atom": "As", "mechanism": "interstitial", "path": "the easiest"}, "method": {"name": "HSE06 in a supercell, on paths from nudged elastic bands in the learned potential PET-MAD", "program": "The DFT code, with UPET 0.3.1 and ASE 3.30 for the paths", "known_error": "In our tests on 21 barriers of charged defects in insulators, nearly all of them vacancies, HSE06 missed the measured one by 0.16 eV on average and was too low in 17, where r²SCAN missed by 0.13 eV; none of those defects was neutral."}, "notes": ["The barrier is the least energy, above the lowest form of one isolated interstitial, at which the hops that were found join into an endless path. The energy to make the interstitial, its binding to other defects, and zero-point motion are left out.", "The supercell has 78 atoms and repeats every 12.5 Å, with the crystal's lattice held. The supercell is neutral, but its interstitial may pass charge to the crystal's bands, and a real one may be charged. The lattice is r²SCAN+rVV10's, and HSE06's own could give another barrier. Nothing is added to HSE06 for the dispersion forces that the ground state's method has.", "The potential's own figures, the hops' lengths and the size corrections come from structures that the learned potential PET-MAD relaxed and DFT didn't. The potential was trained on r²SCAN.", "Each energy has its own size correction, for the strain between the defect and its periodic copies, which the potential finds in a cell of 312 atoms.", "HSE06 samples the supercell's whole zone with a mesh of 2 k-points.", "For such a defect a potential can be much farther from DFT than for a simple ion in a salt.", "An element's sites are numbered in the order in which the structure lists them.", "The search follows a limited number of forms and hops, and can miss a lower path.", "Fixed settings of the search for hops, unless a run says otherwise: BFGS relaxes the defect's forms to 0.015 eV/Å or for 150 steps, whichever comes first. Each hop is first relaxed halfway along, in up to 5 of the roomiest ways past the atoms in between. Only hops that may bear on a barrier, and a few more, get a band, by one of those ways. Another way gets one only if its middle lies below that band's top, so a lower way can be missed. A band starts with 5 to 9 images between its ends, and has springs of 1 eV/Å² and the improved tangent. FIRE moves it to 0.3 eV/Å or for 25 steps, and then, with its top image climbing and looser limits for the others, to 0.04 eV/Å or for 80 steps. A band that passes a resting place is split there. A top image that hasn't settled is then moved on its own, by BFGS. A hop is given up if its ends relax to other places, if over 0.12 eV/Å is left on its top image, or if an atom jumps over 2.2 Å between images. In a larger cell BFGS relaxes each form and saddle to 0.01 eV/Å or for 110 steps, with a saddle kept from moving along its unstable mode, or along its band if none is found. It counts as lost there if its fastest atom's distance to one of its 4 nearest neighbours changes by over 0.3 Å. Any band still running 120 minutes into the search is stopped, and so is any relaxation at 180 minutes.", "Fixed settings of the denser bands in PET-MAD: up to 12 hops that still have no saddle, and may decide the easiest path or the barrier that was asked for, get such bands from two starts, and keep the lower. Those have 7 to 35 images between their ends, whatever number the run has set, and springs of 5 eV/Å². FIRE moves them whole for up to 250 steps, and only then do their top images climb, by BFGS. They are given up 220 minutes into the search, and in this potential the search's other two limits on time are 180 minutes longer than usual.", "Fixed settings of DFT's correction of a hop: it takes up to 10 quasi-Newton steps, which start from the potential's force constants and move no atom over 0.2 Å. They end once the next is predicted to change the energy by under 0.02 eV, or 0.06 after the last that is allowed, and that change is added. A saddle whose first forces reach 0.15 eV/Å (rms) is also tested by a step off it, if any step is left. HSE06 takes its own such steps after the semilocal functional's, from that one's geometry and force constants wherever it has settled the cell.", "The values leave out spin–orbit coupling."], "caution": "The crystal's structure or ground state is in some doubt; see the notes after the results.", "structure": {"cell": {"a": 12.466, "b": 14.123, "c": 4.248}, "sites": [["Sr", "2a", 0, 0, 0], ["Sr", "4g", 0.1213, 0.2417, 0], ["Sr", "4g", 0.1293, 0.5681, 0], ["Sn", "4h", 0.2143, 0.8955, 0.5], ["As", "4g", 0.1315, 0.8039, 0], ["As", "4h", 0.0768, 0.397, 0.5], ["As", "4h", 0.1702, 0.0774, 0.5]], "relaxed_in": "r²SCAN+rVV10", "starting_structure": "a measured one from the Crystallography Open Database"}, "values": {"barrier_eV": 0.93, "path_crosses_the_crystal": "along c", "hops_calculated_in_DFT": [{"between": "form A and form B", "atoms_move_by_Å": [1.63, 1.33], "saddle_above_the_lowest_form_eV": 0.93}], "neighbours_of_the_atom_that_moves_farthest": {"at_the_limiting_saddle": "2 As at 2.60 Å and 1 Sn at 2.96 Å", "nearest_other_atom_there": "As at 3.09 Å"}, "size_correction_in_the_barrier_eV": 0.01, "by_the_learned_potential_alone": {"barrier_eV": 0.94, "energies_along_the_limiting_hop_without_size_correction_eV": [0.0, 0.18, 0.66, 0.94, 0.67, 0.41, 0.32], "limiting_hop_bows_by_Å": 0.1}}, "ground_state": {"method": "r²SCAN+rVV10", "program": "dft", "energy_above_hull_meV_per_atom": 0, "magnetic_order": "none"}, "notes_on_the_results": {"notes": ["As the potential relaxes it, without DFT, the interstitial can rest in several forms. Form A is at (0.47, 0.20, 0.50), with 1 As at 2.38 Å, 2 more As at 2.92 Å and 4 Sr at 3.02 to 3.10 Å. Form B, which is 0.24 eV higher, is a pair of As atoms 2.43 Å apart, in place of one on a site of As1. Form C, which is 0.50 eV higher, is at (0.28, 0.17, 0.50), with 1 As at 2.35 Å, 2 more As at 3.21 Å, 4 Sr at 2.95 to 3.03 Å and 1 Sn at 3.24 Å. Form D, which is 0.71 eV higher, is at (0.04, 0.13, 0.50), with 1 As at 2.37 Å, 2 more As at 3.20 Å, 4 Sr at 2.94 Å and 1 Sn at 3.22 Å.", "For comparison, r²SCAN+rVV10 by the DFT code puts the limiting saddle 0.85 eV above the same form of the interstitial, with the same correction for the cell's size, where HSE06 has 0.93.", "The supercell's net moment is 1.0 μB with the interstitial at rest, and 1.0 at the saddle. Each was started from one pattern of spins, and other states of the spins or orbitals, which weren't searched, could shift the barrier.", "On the interstitial as r²SCAN+rVV10 had relaxed it, HSE06 found forces of 0.06 eV/Å (rms), for which the change from relaxing, under 0.02 eV, was only estimated. On the saddle as r²SCAN+rVV10 had relaxed it, HSE06 found forces of 0.06 eV/Å (rms), and took 1 step, which moved atoms by up to 0.06 Å.", "Of 33 candidate hops, the potential has a finished band for 15. The search dropped 7 of the 33 beforehand, for lying over about 5 eV halfway or for sliding to another resting place. With no correction for the cell's size, it has the limiting hop's top at 0.94 eV. The lowest hops that this calculation left to the potential are one from form A to form C, in which 2 atoms move together, by 4.23 and 1.95 Å, with its top at 1.21 eV; one from form B to form B, in which 3 atoms move together, by 1.82, 1.34 and 1.33 Å, at 1.24 eV; one from form B to form C, in which 2 atoms move together, by 2.32 and 1.33 Å, at 1.26 eV. Those with no finished band include one from form A to form B, in which 2 atoms move, by 5.45 and 1.33 Å, whose roughly relaxed middle lies at 1.62 eV.", "HSE06's barrier was sought only for the easiest path. In the semilocal functional, the easiest path takes 0.85 eV, and joining hops into one network in all three directions takes 1.54 eV, by a calculation that rests partly on structures which only the potential relaxed.", "In the supercell the potential has 0.94 eV for the saddle that limits its own easiest path, and on the same structures, with no atom moved, a second potential, PET-OMat, has 0.62 eV.", "The remaining notes are on the crystal's structure and ground state.", "In r²SCAN+rVV10, a gap as narrow as this crystal's is often half the real one, or less."]}, "run_times": {"this_property": ["HSE06 single point (26 atoms, 4 k-points): 19 s on 16 vCPUs (AMD EPYC).", "HSE06 single point, 3 runs (79 atoms, 2 k-points, spin-polarised): 5.1 to 5.5 min each on 32 vCPUs (Intel Xeon), summing to 16 min.", "r²SCAN+rVV10 single point (26 atoms, 4 k-points): 14 s on 4 vCPUs (Intel Xeon).", "r²SCAN+rVV10 single point, 4 runs (79 atoms, 2 k-points, spin-polarised): 41 to 66 s each on 16 vCPUs (Intel Xeon), summing to 3.6 min.", "The learned potential PET-MAD, relaxations and nudged elastic bands for an interstitial's hops, then single points of the smaller cell in PET-OMat (79 atoms, at least 15 paths, minima and saddles relaxed again with 313 atoms): 46 min on 16 vCPUs (AMD EPYC).", "The learned potential PET-MAD, finite-difference Hessian to precondition DFT's steps, 2 runs (79 atoms): 55 to 69 s each on 4 vCPUs (AMD EPYC).", "Together these used 22 vCPU-hours."]}}